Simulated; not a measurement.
{"formula": "BaLa3Mg4", "space_group": "Pmmm", "property": "relaxed structure and formation energy", "method": {"name": "r²SCAN", "program": "dft", "known_error": "On alloys and other crystals with few anions or none in our tests, it missed measured formation enthalpies by 0.05 eV per atom and volumes by 1.5% on average. Its competing phases and elements may have used any of our builds. Put on one zero, their energies agreed within 0.13 meV per atom in nine of ten, but about one magnetic run in fifty ended in another state."}, "notes": ["A learned potential took the relaxation's first steps, and DFT finished it. No distortion of lower symmetry was looked for, except any that an order of spins or orbitals brings, so the crystal may be unstable against one.", "The hull is built from a list of measured and predicted phases of these elements, in the same method. Most of those were relaxed by a learned potential and then loosely by DFT, which in a few left the potential's cell as it was.", "The states at the Fermi level are averaged over about 0.1 eV.", "A label such as La1 counts that element's sites, in the structure's order.", "The formation energy is relative to bcc Ba, double hcp La and hcp Mg.", "Our list of phases has no other structure of this formula, so none was compared."], "structure": {"cell": {"a": 4.049, "b": 5.759, "c": 11.547}, "sites": [["Ba", "1a", 0, 0, 0], ["La", "1c", 0, 0, 0.5], ["La", "2r", 0, 0.5, 0.2557], ["Mg", "1f", 0.5, 0.5, 0], ["Mg", "1h", 0.5, 0.5, 0.5], ["Mg", "2s", 0.5, 0, 0.2641]], "relaxed_in": "r²SCAN", "before_relaxation": {"source": "a calculated one from the Alexandria database", "space_group": "Pmmm", "cell": {"a": 4.033, "b": 5.739, "c": 11.5}, "sites": [["Ba", "1a", 0, 0, 0], ["La", "1c", 0, 0, 0.5], ["La", "2r", 0, 0.5, 0.2563], ["Mg", "1f", 0.5, 0.5, 0], ["Mg", "1h", 0.5, 0.5, 0.5], ["Mg", "2s", 0.5, 0, 0.2635]]}}, "values": {"formation_energy_eV_per_atom": -0.074, "energy_above_hull_meV_per_atom": 45, "cohesive_energy_eV_per_atom": 2.66, "band_gap_eV": 0.0, "states_at_fermi_level_per_eV_per_atom": 0.96, "unenhanced_sommerfeld_coefficient_mJ_per_K2_per_mol_of_atoms": 2.26, "density_g_per_cm3": 4.02, "volume_Å3_per_atom": 33.66, "magnetic_order": "none", "dimensions_of_bonding": 3, "is_polar": false, "nearest_neighbours_Å": {"La–Mg": 3.39, "Ba–Mg": 3.52}, "neighbours": {"Ba": "8 Mg (4 at 3.52 and 4 at 3.66 Å), 2 Ba at 4.05 Å and 4 La at 4.12 Å", "La1": "8 Mg (4 at 3.39 and 4 at 3.52 Å) and 6 La (4 at 4.03 and 2 at 4.05 Å)", "La2": "8 Mg (2 at 3.47, 4 at 3.52 and 2 at 3.58 Å), 4 La (2 at 4.03 and 2 at 4.05 Å) and 2 Ba at 4.12 Å", "Mg1": "4 Ba at 3.52 Å and 4 La at 3.58 Å", "Mg2": "8 La (4 at 3.47 and 4 at 3.52 Å)", "Mg3": "6 La (2 at 3.39 and 4 at 3.52 Å) and 2 Ba at 3.66 Å"}, "shortest_distances_of_other_pairs_Å": {"Mg–Mg": 3.96}, "lowest_mixture_of_other_formulas": [{"formula": "LaMg", "space_group": "Pm-3m", "share_of_atoms": 0.5, "formation_energy_eV_per_atom": -0.125, "structure_is_from": "the Materials Project"}, {"formula": "LaMg2", "space_group": "Fd-3m", "share_of_atoms": 0.375, "formation_energy_eV_per_atom": -0.15, "structure_is_from": "the Materials Project"}, {"formula": "Ba", "share_of_atoms": 0.125}], "energy_above_that_mixture_meV_per_atom": 45}, "notes_on_the_results": {"notes": ["The relaxed crystal is itself among the listed phases, one from Alexandria.", "No lower state came from starting with parallel or opposed spins."]}, "run_times": {"relaxation_and_ground_state": ["The learned potential PET-MAD, first guess at the structure, which DFT may not use (8 atoms): 12 s on 4 vCPUs (AMD EPYC).", "r²SCAN single point, 10 runs (8 atoms): from 12 s (150 k-points, light settings) to 27 s (150 k-points, spin-polarised, light settings) on 4 vCPUs (AMD EPYC), summing to 3.0 min.", "r²SCAN single point, 5 runs (16 atoms, spin-polarised, light settings): from 10 s (75 k-points) to 24 s (81 k-points) on 16 vCPUs (AMD EPYC), summing to 81 s.", "r²SCAN relaxation (8 atoms, 140 k-points, 4 steps): 10 s on 16 vCPUs (AMD EPYC).", "r²SCAN single point with band energies (8 atoms, 180 k-points, bands at 156 k-points): 11 s on 16 vCPUs (AMD EPYC).", "Together these used 40 vCPU-minutes."]}}